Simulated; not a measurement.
{"property": "migration barrier, by several methods", "host": "LiTaO3", "host_structure": "rhombohedral", "defect": "interstitial Ag", "charge": 2, "unpaired_electrons": 1, "definition": "The highest point of the lowest path that was found on which the guest can travel without end in at least one direction, counted from the defect's lowest form (a form is a relaxed local minimum), at a fixed charge and spin. As for diffusion in equilibrium, the path needn't pass through that form, though a guest that starts there has to get out of it first. The guest may take a host atom's site while that atom stays beside it (within 3.3 Å for the lowest form, unless the path has a lower one, and about 4.7 Å on the way, or 0.3 Å more in the larger cell). It leaves out the energy to form the defect, and any trapping at others. That path is r²SCAN's, for travel within the (0 0 1) plane. A rough first look in r²SCAN tried the charges +2, +1 and 0. This one was taken as the lowest of those over part of the gap. It needn't be the stable one at a given Fermi level.", "in_every_method": "The structures are r²SCAN's, in fixed supercells on the host's r²SCAN lattice, and the other methods' values are at those. A method shares the doubts of those that it builds on. There is no zero-point, thermal or spin–orbit term, and the two functionals have no added dispersion term. The number of unpaired electrons is held. A charged cell has a uniform background, and no correction, which would nearly cancel in a barrier.", "check_against_measurements": "The only measured barriers of interstitials in oxides were of H, Li and He in TiO₂, SnO₂ and In₂O₃. The methods agreed far better with each other than with those. The search can miss a lower form or path, which no later method would mend, and a measured barrier can include trapping or be along a harder direction.", "methods": [{"method": "r²SCAN", "program": "dft", "how": "Plane-wave PAW DFT, on the host's r²SCAN lattice, with the supercell fixed and all atoms free. Forms were relaxed from many starts and joined by climbing-image elastic bands, in r²SCAN at 420 eV, in 80 sites with one mean-value k-point. The search then went on from its low forms and hops in 250 sites with the Γ point. In all it took 92 relaxations and 61 bands in r²SCAN. r²SCAN's barrier is from single points on the deciding structures, at 520 eV with one mean-value k-point. Those runs were made earlier, and aren't among the times below.", "known_error": "It missed 5 measured barriers in oxides by 0.42 eV on average (at worst 1.16 too low).", "barrier_eV": 1.62}, {"method": "HSE06", "program": "dft", "how": "r²SCAN's value, plus the change from r²SCAN to HSE06 in self-consistent single points, in 80 sites at 520 eV with one mean-value k-point.", "known_error": "It missed 5 measured barriers in oxides by 0.44 eV on average (at worst 1.17 too low).", "barrier_eV": 1.61}, {"method": "RPA+ on r²SCAN's orbitals", "program": "dft", "how": "r²SCAN's value, plus the change from r²SCAN to exact exchange with random-phase correlation and a local short-range correction, evaluated once on r²SCAN's orbitals. That is for the whole cell of 80 sites at 500 eV, without the cores' correlation, at the one k-point (½, ½, 0).", "known_error": "It missed 5 measured barriers in oxides by 0.47 eV on average (at worst 1.16 too low). Another k-point moved its change by up to 0.24 eV in a test with a small gap, and by 0.03 or less in four others.", "barrier_eV": 1.7, "each_run_with_its_scf": ["19.3 minutes on 32 vCPUs, with 23 GiB", "19.3 minutes on 32 vCPUs, with 23 GiB"]}, {"method": "RPA+ on HSE06's orbitals", "program": "dft", "how": "HSE06's value, plus the change from HSE06 to exact exchange with random-phase correlation and a local short-range correction, evaluated once on HSE06's orbitals. That is for the whole cell of 80 sites at 500 eV, without the cores' correlation, at the one k-point (½, ½, 0).", "known_error": "It missed 5 measured barriers in oxides by 0.47 eV on average (at worst 1.16 too low). Other k-points moved its change by up to 0.05 eV in five hops in Si and Ge.", "barrier_eV": 1.7, "each_run_with_its_scf": ["26.6 minutes on 32 vCPUs, with 37 GiB", "24.8 minutes on 32 vCPUs, with 37 GiB"]}, {"method": "CCSD(T) embedded in RPA+", "program": "dft", "how": "The value in RPA+ on HSE06's orbitals, plus the change when coupled cluster with singles, doubles and perturbative triples replaces it for a region around the defect, in the same cell and at the same k-point. It keeps about 8 to 11 virtual natural orbitals for each occupied one, with an MP2 correction for more. The rest of the crystal stays in RPA+.", "known_error": "It missed 5 measured barriers in oxides by 0.46 eV on average (at worst 1.13 too low). A larger region or more virtual orbitals moved it by up to 0.03 eV in five simple closed-shell hops.", "why_null": "It wasn't run, since a region of whole shells, with all the nearest neighbours of the atoms that change, would have over about 33 occupied orbitals, the limit that was set for these machines' memory.", "barrier_eV": null}], "structures": {"about": "r²SCAN's places in the smaller cell, in Å, of the atoms near the change, at the minimum and then at the saddle, where like atoms are paired by nearness. The saddle needn't lie beside the minimum, so the arrows needn't show a single hop, and an atom's periodic image may be nearer to the guest than the place that is shown.", "unit_cell_ang": [[5.137, 0.0, 0.0], [-2.568, 4.449, 0.0], [0.0, 0.0, 13.802]], "supercell_ang": [[-5.137, 8.897, 0.0], [5.137, 8.897, 0.0], [-5.137, -2.966, -9.201]], "atoms": ["Ag 0.00 0.00 0.00 → 0.77 -0.42 1.49", "Li -2.58 1.51 -0.75 → -0.28 0.14 -0.53", "Li 2.55 -1.49 2.25 → 2.62 -1.46 3.34", "O -0.75 1.57 -1.81 → -0.61 1.49 -1.76", "O 4.50 -1.51 2.89 → 4.51 -1.52 2.91", "O -0.93 -1.23 -1.68 → -0.98 -1.20 -1.76", "O -2.03 0.03 0.62 → -1.87 -0.05 0.59", "O 1.57 -3.12 2.95 → 1.59 -3.12 2.85", "O 1.18 -1.80 0.66 → 0.84 -1.98 0.21", "O 1.66 0.23 2.87 → 1.73 0.39 3.14", "O -3.43 3.11 -1.71 → -3.45 3.15 -1.73", "O -3.49 -0.06 -1.71 → -3.58 -0.13 -1.68", "O -4.14 1.72 0.58 → -4.18 1.67 0.58", "Li -2.54 1.53 -2.82 → -2.51 1.45 -2.33", "O -1.58 2.75 0.57 → -1.54 2.79 0.58", "O 0.96 1.81 0.63 → 0.97 1.74 0.61", "O -0.60 -1.49 2.86 → -0.54 -1.49 2.87", "O 1.57 -0.15 -1.67 → 1.53 -0.17 -1.75", "O 3.23 -0.03 0.57 → 3.04 -0.02 0.61", "O 3.55 -2.76 0.55 → 3.52 -2.74 0.51", "O 3.26 -2.97 5.20 → 3.20 -2.95 5.12", "O 3.57 -0.13 5.21 → 3.58 -0.18 5.15", "O 0.95 -1.26 5.19 → 0.98 -1.26 5.18", "Ta -2.59 1.58 1.78 → -2.53 1.50 1.55", "Ta 0.00 0.05 -3.08 → 0.01 0.04 -3.14", "Ta 0.05 0.00 3.86 → -0.04 0.13 4.10", "Ta -2.63 -1.50 -0.73 → -2.58 -1.46 -0.73", "Ta 2.65 1.48 1.57 → 2.69 1.64 1.62", "Ta 0.03 -2.99 1.57 → -0.05 -3.12 1.58", "O -0.97 1.36 2.92 → -0.96 1.32 2.92", "Ta 2.59 -1.46 6.17 → 2.62 -1.46 6.21", "Ta 0.00 3.05 -0.77 → 0.05 3.00 -0.74", "Ta -5.12 2.99 -0.76 → -5.08 2.98 -0.75", "Ta 2.66 -1.51 -0.76 → 2.59 -1.46 -0.79", "Ta 2.62 -4.37 3.91 → 2.60 -4.44 3.83", "Li -5.12 0.06 -0.02 → -5.14 0.01 0.00", "Ta 5.13 -0.01 3.89 → 5.22 0.00 3.86", "Li -2.56 4.46 -0.02 → -2.51 4.47 -0.01", "Ta 5.15 -2.95 1.56 → 5.10 -2.92 1.53", "Li 5.19 -2.94 4.58 → 5.13 -2.93 4.51", "O -1.60 -2.70 0.58 → -1.68 -2.77 0.63", "Li 0.03 -2.96 4.57 → 0.06 -2.93 4.60", "O 4.23 -4.22 2.88 → 4.23 -4.22 2.87", "Li 2.58 1.52 4.56 → 2.58 1.50 4.68", "O 4.16 1.34 2.90 → 4.22 1.34 2.84"]}, "run_times": ["r²SCAN single point, in the DFT code, 2 runs (81 atoms): 10 to 14 s each on 16 vCPUs (AMD EPYC).", "HSE06 single point, in the DFT code, 2 runs (81 atoms): 61 to 67 s each on 16 vCPUs (AMD EPYC).", "RPA+ single point on r²SCAN's orbitals, in the DFT code, 2 runs (81 atoms): 1,157 to 1,158 s each on 32 vCPUs (AMD EPYC).", "RPA+ single point on HSE06's orbitals, in the DFT code, 2 runs (81 atoms): 1,489 to 1,596 s each on 32 vCPUs (AMD EPYC)."]}